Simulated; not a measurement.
{"formula": "LaRu2", "space_group": "Fd-3m", "property": "surface energy and work function", "of": {"face": "(1 1 1)", "termination": "half a plane of Ru, with La at 0.56 Å beneath it as cut"}, "method": {"name": "r²SCAN on a slab", "program": "dft", "known_error": "In our r²SCAN tests on four faces of Fe and Ni, work functions were 0.25 to 1.0 eV too low, and Fe's mean surface energy matched measurement; other magnets' are untested."}, "notes": ["Those differ slightly, which adds to the error of any difference between the runs, and can by itself fail a check.", "The slab was started in the crystal's magnetic order, and no other was tried at the face.", "The surface stress is rough: in our test on one face of a metal, it went from 0.8 to 1.9 N/m with the mesh and the thickness.", "The moments are sizes, for each element's outermost atoms, however deep those lie. Each is within a sphere whose radius is about 0.4 of its atom's shortest bond, so a change in that bond at the face changes the value by that alone.", "The cut leaves half of one plane on each side, and a face that ends in a whole plane can have very different values.", "The cut breaks 36.0 La–Ru (3.15 to 3.23 Å), 12.0 La–La (3.30 Å) and 12.0 Ru–Ru (2.75 Å) bonds per nm², for the two new faces together.", "The slab is bare and stoichiometric. A learned potential (PET-OMat) chose its cut and starting positions, from which r²SCAN relaxed it. A reconstruction may have been missed, and no other thickness was tried.", "The remaining notes are on the crystal's structure and ground state.", "A real form can lie above another if it is made at high pressure or temperature. DFT can also misrank two forms, as r²SCAN puts rutile above anatase, and hcp Co above bcc."], "caution": "The crystal's structure or ground state is in some doubt; see the notes after the results.", "structure": {"origin_choice": 2, "cell": {"a": 7.69}, "sites": [["La", "8a", 0.125, 0.125, 0.125], ["Ru", "16d", 0.5, 0.5, 0.5]], "relaxed_in": "r²SCAN", "starting_structure": "a measured one from the Crystallography Open Database", "slab": {"atoms": 48, "thickness_A": 18.2, "surface_cell": {"a": 5.37, "b": 9.31, "gamma": 90.0}}}, "values": {"surface_energy_J_per_m2": 1.24, "work_function_eV": 2.44, "tensile_surface_stress_averaged_over_directions_N_per_m": 2.4, "outer_atoms_move_out_from_slab_middle_A": {"Ru": -0.5}, "moment_within_spheres_of_topmost_atoms_μB": {"Ru": 0.37}, "their_moment_within_spheres_in_the_crystal_μB": {"Ru": 0.0}}, "ground_state": {"method": "r²SCAN", "program": "dft", "energy_above_hull_meV_per_atom": 62, "magnetic_order": "antiferromagnetic", "kind_of_order_is_decided_in_this_method": false}, "notes_on_the_results": {"notes": ["Another cut of this face gives 1.35 J/m², as the mean of its two sides.", "The remaining notes are on the crystal's structure and ground state.", "Another structure of this formula, one built by analogy with a form of LaOs₂, in space group P6_3/mmc, lies 25 meV per atom below the crystal.", "The magnetic order is undecided, since the lowest states are too close to rank with confidence. DFT often gives a metal weak moments that the real one lacks, so this one's may not be real.", "In its magnetic order, a distortion strains the crystal by up to 2.2%, which is averaged out in the structure that is given.", "The ground state leaves out spin–orbit coupling, which is strong on Ru, and can change or remove the moments, and with them the order and any gap."]}, "run_times": {"this_property": ["The learned potential PET-OMat, first guess at the structure, which DFT may not use (12 atoms): 11 s on 4 vCPUs (AMD EPYC).", "The learned potential PET-OMat, screening and relaxations of candidate slabs, 3 runs (at most 96 atoms): from 70 s (1 face) to 3.9 min (7 faces) on 16 vCPUs, summing to 6.6 min.", "r²SCAN relaxation in a fixed cell (24 atoms, 49 k-points, spin-polarised, cell with vacuum, 6 steps): 2.4 min on 16 vCPUs (AMD EPYC).", "r²SCAN relaxation in a fixed cell (72 atoms, 16 k-points, spin-polarised, cell with vacuum, 9 steps): 15 min on 32 vCPUs (AMD EPYC).", "r²SCAN single point, 2 runs (spin-polarised, cell with vacuum): 5.4 min (24 atoms, 121 k-points) and 25 min (36 atoms, 55 k-points) on 16 vCPUs (AMD EPYC).", "r²SCAN single point, 3 runs (spin-polarised): from 80 s (12 atoms, 968 k-points) to 5.0 min (24 atoms, 510 k-points) on 16 vCPUs (AMD EPYC), summing to 8.8 min.", "r²SCAN relaxation in a fixed cell, 2 runs (48 atoms, spin-polarised, cell with vacuum): 9.8 min (16 k-points, 8 steps) and 12 min (28 k-points, 9 steps) on 16 vCPUs (AMD EPYC).", "r²SCAN single point, 5 runs (spin-polarised): from 2.9 min (12 atoms, 900 k-points) to 9.3 min (48 atoms, 36 k-points, cell with vacuum) on 16 vCPUs (AMD EPYC), summing to 31 min.", "r²SCAN single point (72 atoms, 30 k-points, spin-polarised, cell with vacuum): 8.2 min on 32 vCPUs (AMD EPYC).", "r²SCAN relaxation in a fixed cell, 3 runs (36 atoms, 28 k-points, spin-polarised, cell with vacuum): from 53 min (10 steps) to 3.5 h (11 steps) on 16 vCPUs (AMD EPYC), summing to 7.2 h.", "Together these used 156 vCPU-hours.", "These runs were for 6 cuts of its faces together."]}}